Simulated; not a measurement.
{"formula": "Ba3As2S8", "space_group": "P2_1/c", "property": "spin–orbit splittings at the band edges", "method": {"name": "r²SCAN with spin–orbit coupling", "program": "dft", "known_error": "In our tests on 11 semiconductors with no atom heavier than tellurium, r²SCAN's split-off energies were typically 5% under the measured ones (in Carrier and Wei, arXiv:cond-mat/0403409), while its gaps are usually too narrow, and its spin splittings have had only one test against measurement (Sakano et al., arXiv:1205.3005)."}, "notes": ["The bands, and so the gap, were made self-consistent with spin–orbit coupling, with no atom moved.", "The crystal has an inversion, which with time reversal keeps every level twofold, so no band's spins are split.", "The remaining notes are on the crystal's structure and ground state.", "The gap in r²SCAN+rVV10 is typically 20 to 30% too narrow, by our tests."], "caution": "The crystal's structure or ground state is in some doubt; see the notes after the results.", "structure": {"cell": {"a": 17.508, "b": 6.679, "c": 11.896, "beta": 90.21}, "sites": [["Ba", "4e", 0.0731, 0.0171, 0.3288], ["Ba", "4e", 0.2467, 0.5621, 0.4727], ["Ba", "4e", 0.4259, 0.5126, 0.1519], ["As", "4e", 0.1412, 0.5138, 0.1673], ["As", "4e", 0.3581, 0.046, 0.3315], ["S", "4e", 0.0821, 0.5113, 0.3279], ["S", "4e", 0.0815, 0.733, 0.0651], ["S", "4e", 0.1206, 0.2242, 0.0932], ["S", "4e", 0.2457, 0.0811, 0.4039], ["S", "4e", 0.2539, 0.6317, 0.1998], ["S", "4e", 0.3764, 0.0495, 0.1518], ["S", "4e", 0.4091, 0.7287, 0.8961], ["S", "4e", 0.4268, 0.2119, 0.8988]], "relaxed_in": "r²SCAN+rVV10", "starting_structure": "a guess, made by putting other elements into another crystal's structure, and relaxing or resizing it with learned potentials"}, "values": {"r²SCAN_gap_without_the_coupling_eV": 1.88, "r²SCAN_gap_with_the_coupling_eV": 1.88, "valence_top_at": "Γ", "conduction_bottom_at": "Γ", "valence_spin_splitting_meV": 0, "valence_spin_splitting_coefficient_α_eV_Å": 0, "conduction_spin_splitting_meV": 0, "conduction_spin_splitting_coefficient_α_eV_Å": 0}, "ground_state": {"method": "r²SCAN+rVV10", "program": "dft", "energy_above_hull_meV_per_atom": 0, "magnetic_order": "none"}, "notes_on_the_results": {"notes": ["Without the coupling, neither edge is a threefold level that lies clear of the other bands, so no split-off energy is given.", "The remaining notes are on the crystal's structure and ground state.", "Learned potentials relaxed some other structures of this formula and put them higher, and DFT didn't calculate them, so one may still be lower."]}, "run_times": {"this_property": ["r²SCAN single point, 2 runs (52 atoms): 13 s (36 k-points) and 15 s (8 k-points) on 16 vCPUs.", "r²SCAN single point with band energies, 2 runs (52 atoms, 8 k-points): 19 s (bands at 6 k-points) and 27 s (bands at 32 k-points) on 16 vCPUs.", "r²SCAN+SOC single point with band energies (52 atoms, 8 k-points, with a search for the band edges over many further k-points): 2.2 min on 16 vCPUs (Intel Xeon).", "Together these used 55 vCPU-minutes."]}}